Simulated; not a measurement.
{"what": "the Si 2p and O 1s XPS lines at a defect", "defect": "interstitial H", "place": "1.9 Å into the Si from interface 2, Si(001) under SiO₂", "stack": "SiO₂ on Si(001) (model 2)", "series": ["XPS lines: interstitial H in a stack of SiO₂ on Si(001) (model 2), by its depth at interface 2, Si(001) under SiO₂"], "model": "The clean cell has 257 atoms and is 12.2 × 12.2 Å in the plane. It repeats 18 Å of Si and 12 Å of amorphous SiO₂, with no vacuum. In the plane the Si has r²SCAN's lattice constant (a = 5.444 Å). The film is one small, fully bonded network of about 2.2 g/cm³, which stands in for the glass. The channel's atoms with one, two and three bonds to O number 5, 4 and 3 at interface 1, and 3, 4 and 5 at interface 2. The cell is one of 48 networks that were annealed by switching bonds under a model of springs, with six H atoms on chosen sorts of site. The learned potential PET-MAD relaxed the lowest, and r²SCAN chose among eight for a low energy, a clean gap, a small field in the channel and a usual density. The cell was aged until 47 anneals and pushes with PET-MAD proposed nothing that r²SCAN put 0.01 eV lower. r²SCAN then relaxed its atoms and its period. A real interface has many local structures, and this is only one.", "method": "XPS binding energies by ΔSCF in VASP 6.6.1, with plane waves to 420 eV and PAW potentials, in the screened hybrid HSE06, the meta-GGA r²SCAN and the GGA PBEsol, each self-consistent. A binding energy is the total energy with one core electron taken from one atom, less the ground state's, with the atoms held. The valence electrons relax about the hole. The hole is spherical and has no spin, and the other core electrons are frozen, so there are no multiplets, spin–orbit splittings, satellites or widths. The structures were relaxed beforehand in our DFT code's HSE06. The runs have the one k-point (¼, ¼, ¼). The electron leaves the cell, and the hole's periodic images are removed by this study's own solution of Komsa and Pasquarello's model, with the layers' calculated optical permittivities. That leaves a lone hole at its nearest interface, with the thick layer on each side going on for ever, and with any layer of under 8.5 Å between them as it is. No layer has free carriers. The defect has the lowest form that a search found near its site, from starts that were built by rule or proposed by learned potentials. It's named as it was built, and its bonds show what it became. Only a few of the added and near atoms have a hole. Most near ones were picked for a bond to an added atom or for the largest change of their potential in our DFT code, so they aren't typical. Each charge has the spin that a search for lower electronic states found in our DFT code, and keeps it with the hole. Of the charges that stayed at the defect, those given are up to three that HSE06 has lowest as the Fermi level crosses the gap of Si, with the one at its top, and the neutral one of a bare O vacancy. None under −4 was tried, and those over +4 only for some impurities and added protons. The defect's own images are removed by that model too, with static permittivities, and its cell is lined up with the clean stack at the far atoms. The PAW files are H, O and Si_GW. VASP's warning from BRMIX comes once, as a charged cell's run starts from neutral atoms' densities, and is harmless there. Where mixing didn't settle, a run went on by direct minimisation, and any error from FEXCP is that first try's.", "known_errors": "Against measurements, this study's HSE06 values (r²SCAN's at metals) were off on average by 0.32 eV (28.4%) in 55 shifts of atoms at interfaces or defects (with the right sign in 50 of the 51 of 0.3 eV or more), 0.33 eV (12.1%) in 16 shifts between layers (with the right sign in 16 of the 16 of 0.3 eV or more) and 0.42 eV (42% of a typical shift of 1 eV) in 38 lines counted from another element's or from a metal's Fermi level. Our marks are 25% with nine right signs in ten for each of the first two groups, and 0.5 eV for the third. By those, the first misses. Without GeO₂'s values, whose miss led us to change Ge's PAW file, the first group was 0.29 eV (26.6%) off, and the first misses. 49 more measured values have no calculated one. A measured peak's assignment to a bonding is itself often inferred, and some were measured on another shell, as Ga's and Ge's 3d. Of the shifts in the first two groups, Si's 36 were 0.20 eV (10.8%) off; O's 12 were 0.50 eV (32.1%) off. As a test of the frozen core, HSE06's shifts between gas molecules were set against all-electron ΔSCF in PySCF: Si 2p was, on average over 5 shifts, 0.26 eV (12%) too large; O 1s was, on average over 15 shifts, 0.02 eV (1%) off. In r²SCAN, a cell of twice the area moved six shifts in three clean stacks by up to 0.04 eV (4% of a shift of 1 eV), and a 4 × 4 mesh of k-points by up to 0.01. A shift between two layers includes this model's interface dipole. Its error can only be judged from the band offsets, which have the functional's own error too. In our DFT code's HSE06 its barrier for holes from Si into amorphous SiO₂, as a mean over its interfaces, is 0.73 eV (16%) under the median of 4 laboratories' measurements. Over this study's defects the size checks average 0.02, 0.03 and 0.07 eV at charges 0, ±1 and ±2 (about 9, 3 and 6% of the initial-state changes), though far-reaching forms have none. At ±3 and ±4, where few have one, the correction for the defect's images averages 0.4 eV (25%). No higher charge has one, so those are the least sure. ", "notes": ["An unpaired electron splits the lines of the atoms that it lies on, and the values are of the mean.", "No value is given where it wasn't run, as r²SCAN's hole had drawn electrons into an empty level. That is so in HSE06 for Si25 in charge +1 and Si25 in charge 0.", "No value is given where the hole pulls an empty level under the filled ones, and draws electrons into it, which sudden photoemission need not do. That is so in r²SCAN and PBEsol for Si25 in charge +1, Si16 in charge +1 and Si25 in charge 0."], "conventions": "A shift is positive where the binding energy is higher, and counts from a layer's mean line in the clean stack: Si 2p from that of the Si and O 1s from that of the amorphous SiO₂. A mean line is that of the layer's regular inner atoms, with their mean initial state and the mean screening of up to three of them. A shift's initial-state part is that of the core's Kohn–Sham level in the ground state, and its final-state part is the rest, which comes from how the hole is screened. Each binding energy is calculated as a difference from the same line in a gas, and put on an absolute scale by the measured Si 2p at 107.3 eV in SiH₄ (as given in Ozaki, arXiv:1607.05544, 2016) and O 1s at 539.9 eV in H₂O (as given in Huang, J. Chem. Theory Comput., 20, 7990, 2024). A shift uses no measured value. The valence edge of Si is its bulk's, at the layer's middle in the clean stack, in each functional's own bands, and a crystal's includes spin–orbit coupling. Its distance from this cell's last filled level is our DFT code's, with r²SCAN's for PBEsol. A measurement from the Fermi level is higher by that level's height over the edge. An IAO charge is an atom's charge in our DFT code's intrinsic atomic orbitals, in HSE06, without the hole. Atoms keep their numbers in the clean stack. A depth counts from the plane that divides two layers, which an interface's own atoms can lie on either side of. Both interfaces are Si(001) under SiO₂. Added atoms follow the last. A change is an atom's binding energy with the defect, less its own in the clean stack. Places in Å count from the defect's centre, with z across the layers. A size check is what a cell of twice the area, relaxed again, would add to a line's initial-state part, going by the potential at that atom in our DFT code's HSE06. The values don't include it.", "mean_lines_of_the_clean_stack": [{"line": "Si 2p", "layer": "Si", "inner_atoms": 90, "of_which_a_hole_counts_in_the_mean": 1, "shift_eV": "the zero", "Si 2p binding energy from the valence edge of Si, eV": {"HSE06": 99.14, "r²SCAN": 99.29, "PBEsol": 99.61}, "standard_deviation_of_their_initial_state_shifts_in_PBEsol_eV": 0.09, "slope_of_the_layer's_initial_state_shifts_along_z_in_PBEsol_eV_per_nm": -0.01, "part of the line that is screening by the other layers, in the continuum model, eV": 0.02}, {"line": "Si 2p", "layer": "amorphous SiO₂", "inner_atoms": 15, "of_which_a_hole_counts_in_the_mean": 3, "shift_eV": {"HSE06": 4.08, "r²SCAN": 4.19, "PBEsol": 3.8}, "Si 2p binding energy from the valence edge of Si, eV": {"HSE06": 103.22, "r²SCAN": 103.48, "PBEsol": 103.42}, "standard_deviation_of_their_initial_state_shifts_in_PBEsol_eV": 0.16, "slope_of_the_layer's_initial_state_shifts_along_z_in_PBEsol_eV_per_nm": 0.08, "part of the line that is screening by the other layers, in the continuum model, eV": -0.25}, {"line": "O 1s", "layer": "amorphous SiO₂", "inner_atoms": 32, "of_which_a_hole_counts_in_the_mean": 3, "shift_eV": "the zero", "O 1s binding energy from the valence edge of Si, eV": {"HSE06": 532.24, "r²SCAN": 532.57, "PBEsol": 532.74}, "standard_deviation_of_their_initial_state_shifts_in_PBEsol_eV": 0.11, "slope_of_the_layer's_initial_state_shifts_along_z_in_PBEsol_eV_per_nm": 0.08, "part of the line that is screening by the other layers, in the continuum model, eV": -0.23}], "the_same_atoms_in_the_clean_stack": [{"atom": "Si25", "place": "3.5 Å into the Si from interface 2", "bonds_angstrom": {"Si14": 2.345, "Si36": 2.368, "Si35": 2.394, "Si16": 2.474}, "iao_charge": -0.14, "Si 2p shift, eV": {"HSE06": 0.04, "r²SCAN": 0.03, "PBEsol": 0.02}, "parts_of_PBEsol's_shift_eV": {"initial_state": 0.0, "final_state": 0.02}}, {"atom": "Si16", "place": "2.0 Å into the Si from interface 2", "bonds_angstrom": {"O137": 1.653, "Si173": 2.381, "Si27": 2.424, "Si25": 2.474}, "iao_charge": 0.59, "Si 2p shift, eV": {"HSE06": 1.29, "r²SCAN": 1.29, "PBEsol": 1.16}, "parts_of_PBEsol's_shift_eV": {"initial_state": 0.93, "final_state": 0.23}}, {"atom": "O137", "place": "0.7 Å into the Si from interface 2", "bonds_angstrom": {"Si6": 1.627, "Si16": 1.653}, "bond_angles_degrees": [142], "iao_charge": -0.9, "O 1s shift, eV": {"HSE06": -1.29, "r²SCAN": -1.29, "PBEsol": -1.28}, "parts_of_PBEsol's_shift_eV": {"initial_state": 0.04, "final_state": -1.32}}], "with_the_defect": [{"charge": "+1", "net_spin_moment_mu_B": 0, "Fermi levels at which our DFT code's HSE06 has it lowest of the charges that stayed at the defect, in eV over the valence edge of Si where that layer comes nearest, in a gap of 1.13 eV": [0.0, 0.6], "place": "2.5 Å into the Si from interface 2", "new_bonds_angstrom": {"Si16–H258": 1.7, "Si25–H258": 1.67}, "broken_bonds_angstrom": {"Si16–Si25": 3.29}, "atoms_with_a_hole": [{"atom": "Si25", "which": "bonded to the added H", "place": "3.8 Å into the Si from interface 2", "bonds_angstrom": {"H258": 1.667, "Si36": 2.324, "Si14": 2.334, "Si35": 2.347}, "iao_charge": 0.1, "size_check_eV": 0.01}, {"atom": "Si16", "which": "bonded to the added H", "place": "1.7 Å into the Si from interface 2", "bonds_angstrom": {"O137": 1.618, "H258": 1.703, "Si173": 2.327, "Si27": 2.414}, "iao_charge": 0.78, "Si 2p shift, eV": {"HSE06": 2.17}, "change_eV": {"HSE06": 0.88}, "size_check_eV": 0.02}, {"atom": "O137", "which": "2.7 Å from the defect's centre", "place": "0.5 Å into the Si from interface 2", "bonds_angstrom": {"Si16": 1.618, "Si6": 1.639}, "bond_angles_degrees": [138], "iao_charge": -0.88, "O 1s shift, eV": {"HSE06": -0.6, "r²SCAN": -0.65, "PBEsol": -0.71}, "parts_of_PBEsol's_shift_eV": {"initial_state": 0.67, "final_state": -1.38}, "change_eV": {"HSE06": 0.69, "r²SCAN": 0.64, "PBEsol": 0.56}, "parts_of_PBEsol's_change_eV": {"initial_state": 0.63, "final_state": -0.07}, "size_check_eV": 0.01}], "near_atoms_angstrom": {"H258": [0.0, 0.0, 0.0], "Si25": [-0.95, -0.42, 1.31], "Si16": [1.33, 0.71, -0.79], "O137": [1.76, -0.23, -2.04], "Si14": [-2.82, -0.69, -0.06], "O213": [-2.26, -1.49, -1.36], "Si27": [2.81, 0.87, 1.11], "Si36": [-1.37, 1.47, 2.59], "Si35": [-0.13, -2.29, 2.47], "Si173": [0.78, 2.57, -2.08], "O212": [-3.29, 0.77, -0.6], "O138": [2.29, -2.58, -1.49], "Si23": [-1.92, 3.18, 1.08], "Si17": [-0.11, 3.92, -0.31], "Si6": [2.89, -1.36, -2.37], "Si151": [-2.13, -3.04, -1.83], "Si26": [0.47, -4.07, 1.01]}, "PBEsol's initial-state changes of the near atoms' lines, with no hole, eV": {"Si25 2p": 0.8, "Si16 2p": 0.73, "O137 1s": 0.63, "Si14 2p": 0.36, "O213 1s": 0.37, "Si27 2p": 0.5, "Si36 2p": 0.32, "Si35 2p": 0.32, "Si173 2p": 0.39, "O212 1s": 0.37, "O138 1s": 0.39, "Si23 2p": 0.34, "Si17 2p": 0.33, "Si6 2p": 0.38, "Si151 2p": 0.26, "Si26 2p": 0.3}}, {"charge": "0", "net_spin_moment_mu_B": 1, "hirshfeld_spins_in_dft's_HSE06": {"Si25": 0.45}, "Fermi levels at which our DFT code's HSE06 has it lowest of the charges that stayed at the defect, in eV over the valence edge of Si where that layer comes nearest, in a gap of 1.13 eV": [0.61, 0.82], "place": "1.9 Å into the Si from interface 2", "new_bonds_angstrom": {"Si16–H258": 1.49}, "broken_bonds_angstrom": {"Si16–Si25": 3.42}, "atoms_with_a_hole": [{"atom": "Si25", "which": "2.3 Å from the defect's centre", "place": "4.0 Å into the Si from interface 2", "bonds_angstrom": {"Si36": 2.291, "Si35": 2.313, "Si14": 2.314}, "bond_angles_degrees": [105, 117, 119], "iao_charge": -0.13, "size_check_eV": 0.0}, {"atom": "Si16", "which": "bonded to the added H", "place": "1.5 Å into the Si from interface 2", "bonds_angstrom": {"H258": 1.493, "O137": 1.643, "Si173": 2.321, "Si27": 2.471}, "iao_charge": 0.69, "Si 2p shift, eV": {"HSE06": 1.09, "r²SCAN": 1.11, "PBEsol": 0.94}, "parts_of_PBEsol's_shift_eV": {"initial_state": 0.56, "final_state": 0.38}, "change_eV": {"HSE06": -0.2, "r²SCAN": -0.18, "PBEsol": -0.22}, "parts_of_PBEsol's_change_eV": {"initial_state": -0.38, "final_state": 0.16}, "size_check_eV": 0.0}, {"atom": "O137", "which": "2.6 Å from the defect's centre", "place": "0.2 Å into the Si from interface 2", "bonds_angstrom": {"Si6": 1.616, "Si16": 1.643}, "bond_angles_degrees": [130], "iao_charge": -0.91, "O 1s shift, eV": {"HSE06": -1.4, "r²SCAN": -1.41, "PBEsol": -1.39}, "parts_of_PBEsol's_shift_eV": {"initial_state": -0.13, "final_state": -1.26}, "change_eV": {"HSE06": -0.11, "r²SCAN": -0.12, "PBEsol": -0.11}, "parts_of_PBEsol's_change_eV": {"initial_state": -0.17, "final_state": 0.06}, "size_check_eV": -0.01}], "near_atoms_angstrom": {"H258": [0.0, 0.0, 0.0], "Si16": [1.17, 0.85, -0.36], "Si25": [-1.04, -0.12, 2.07], "O137": [1.92, 0.2, -1.67], "O213": [-2.35, -1.21, -0.66], "Si14": [-2.85, -0.39, 0.66], "O138": [2.21, -2.12, -0.78], "Si27": [2.59, 1.11, 1.65], "Si173": [0.73, 2.85, -1.45], "O212": [-3.37, 1.05, 0.09], "Si6": [2.93, -1.05, -1.78], "O229": [-0.95, -2.81, -2.17], "Si151": [-2.21, -2.74, -1.14], "Si35": [-0.27, -2.01, 3.17], "Si36": [-1.51, 1.75, 3.3], "Si18": [2.35, -3.31, 0.35], "Si26": [0.37, -3.74, 1.67]}, "PBEsol's initial-state changes of the near atoms' lines, with no hole, eV": {"Si16 2p": -0.38, "Si25 2p": -0.17, "O137 1s": -0.17, "O213 1s": 0.01, "Si14 2p": -0.04, "O138 1s": 0.18, "Si27 2p": 0.19, "Si173 2p": -0.16, "O212 1s": 0.0, "Si6 2p": -0.05, "O229 1s": 0.05, "Si151 2p": 0.01, "Si35 2p": -0.11, "Si36 2p": -0.12, "Si18 2p": 0.11, "Si26 2p": 0.07}}, {"charge": "−1", "net_spin_moment_mu_B": 0, "Fermi levels at which our DFT code's HSE06 has it lowest of the charges that stayed at the defect, in eV over the valence edge of Si where that layer comes nearest, in a gap of 1.13 eV": [0.82, 1.13], "place": "2.5 Å into the Si from interface 2", "new_bonds_angstrom": {"Si16–H258": 1.55}, "atoms_with_a_hole": [{"atom": "Si25", "which": "2.6 Å from the defect's centre", "place": "3.6 Å into the Si from interface 2", "bonds_angstrom": {"Si14": 2.332, "Si36": 2.333, "Si35": 2.386, "Si16": 2.475}, "iao_charge": -0.15, "Si 2p shift, eV": {"HSE06": -0.78, "r²SCAN": -0.77, "PBEsol": -0.69}, "parts_of_PBEsol's_shift_eV": {"initial_state": -0.68, "final_state": -0.01}, "change_eV": {"HSE06": -0.83, "r²SCAN": -0.8, "PBEsol": -0.7}, "parts_of_PBEsol's_change_eV": {"initial_state": -0.67, "final_state": -0.03}, "size_check_eV": 0.0}, {"atom": "Si16", "which": "bonded to the added H", "place": "2.0 Å into the Si from interface 2", "bonds_angstrom": {"H258": 1.547, "O137": 1.726, "Si27": 2.403, "Si25": 2.475, "Si173": 2.523}, "iao_charge": 0.52, "Si 2p shift, eV": {"HSE06": 0.35, "r²SCAN": 0.36, "PBEsol": 0.29}, "parts_of_PBEsol's_shift_eV": {"initial_state": 0.07, "final_state": 0.22}, "change_eV": {"HSE06": -0.94, "r²SCAN": -0.93, "PBEsol": -0.87}, "parts_of_PBEsol's_change_eV": {"initial_state": -0.86, "final_state": -0.01}, "size_check_eV": -0.01}, {"atom": "O137", "which": "2.3 Å from the defect's centre", "place": "0.4 Å into the Si from interface 2", "bonds_angstrom": {"Si6": 1.62, "Si16": 1.726}, "bond_angles_degrees": [126], "iao_charge": -0.93, "O 1s shift, eV": {"HSE06": -2.41, "r²SCAN": -2.38, "PBEsol": -2.25}, "parts_of_PBEsol's_shift_eV": {"initial_state": -0.76, "final_state": -1.49}, "change_eV": {"HSE06": -1.11, "r²SCAN": -1.09, "PBEsol": -0.97}, "parts_of_PBEsol's_change_eV": {"initial_state": -0.8, "final_state": -0.17}, "size_check_eV": 0.0}], "near_atoms_angstrom": {"H258": [0.0, 0.0, 0.0], "Si16": [-0.23, 1.46, -0.47], "O137": [0.38, 1.06, -2.04], "O138": [1.08, -1.41, -1.64], "Si18": [1.09, -2.32, -0.27], "Si25": [-2.06, 1.09, 1.15], "Si6": [1.54, -0.03, -2.36], "Si27": [1.36, 2.17, 1.19], "Si26": [-0.89, -2.68, 1.07], "Si35": [-1.54, -0.84, 2.45], "Si40": [2.0, 0.36, 2.61], "Si29": [2.62, -1.51, 1.36], "O213": [-3.68, -0.21, -1.29], "Si10": [3.59, 0.77, -1.36], "Si46": [0.21, -0.3, 3.95], "O229": [-2.23, -1.83, -2.75], "Si173": [-0.6, 3.53, -1.86]}, "PBEsol's initial-state changes of the near atoms' lines, with no hole, eV": {"Si16 2p": -0.86, "O137 1s": -0.8, "O138 1s": -0.33, "Si18 2p": -0.22, "Si25 2p": -0.67, "Si6 2p": -0.54, "Si27 2p": -0.47, "Si26 2p": -0.22, "Si35 2p": -0.4, "Si40 2p": -0.38, "Si29 2p": -0.24, "O213 1s": -0.29, "Si10 2p": -0.31, "Si46 2p": -0.28, "O229 1s": -0.26, "Si173 2p": -0.47}}], "agreement_of_the_functionals_on_the_changes": {"margin": 0.1, "all methods": {"on_each_atom's_sign": {"agree": 6, "disagree": 0}, "on_each_pair's_order": {"agree": 13, "disagree": 0, "too_close_to_tell": 2}}, "r²SCAN against HSE06": {"on_each_atom's_sign": {"agree": 6, "disagree": 0}, "on_each_pair's_order": {"agree": 14, "disagree": 0, "too_close_to_tell": 1}, "mean_difference": 0.00333, "mean_absolute_difference_as_percent_of_the_mean_size": 3.6, "mean_absolute_difference_in_changes_between_atoms_as_percent_of_their_mean_size": 4.1}, "PBEsol against HSE06": {"on_each_atom's_sign": {"agree": 6, "disagree": 0}, "on_each_pair's_order": {"agree": 13, "disagree": 0, "too_close_to_tell": 2}, "mean_difference": 0.0317, "mean_absolute_difference_as_percent_of_the_mean_size": 12.6, "mean_absolute_difference_in_changes_between_atoms_as_percent_of_their_mean_size": 15.4}}, "median minutes for one hole on 32 CPUs, with each functional starting from the last one's orbitals": {"PBEsol": 5.0, "r²SCAN": 6.3, "HSE06": 23.4}, "run_times": ["single points of the ground state in VASP, in PBEsol, then r²SCAN, then HSE06, 4 runs (257 to 258 atoms): 2,164 to 3,551 s each on 32 vCPUs (AMD EPYC, Intel Xeon).", "single points with a core hole in VASP, in PBEsol, then r²SCAN, then HSE06, 17 runs (257 to 258 atoms): 1,223 to 3,234 s each on 32 vCPUs (AMD EPYC, Intel Xeon).", "single points with a core hole in VASP, in PBEsol, then r²SCAN, 2 runs (258 atoms): 1,476 to 1,564 s each on 32 vCPUs (AMD EPYC, Intel Xeon)."]}